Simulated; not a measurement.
{"formula": "NH4InI3", "space_group": "Pmm2", "property": "electric field gradients and quadrupole couplings", "method": {"name": "r²SCAN+rVV10", "program": "dft", "known_error": "In our tests on 74 crystals, 83 quadrupole couplings of various elements lay typically 10% from the measured ones, and within 25% four times in five, though small ones can be far off."}, "notes": ["The gradients are for atoms at rest. Vzz is the tensor's principal value of largest size. A coupling is the size of eQVzz/h, for the isotope's tabulated quadrupole moment Q (Stone, IAEA, INDC(NDS)-0833, 2021). A site's number counts its element's sites in the structure's order.", "Spin–orbit coupling is left out, which can move the gradients at and beside In and I. In our tests it moved some heavy elements' by next to nothing, and Bi's in Bi₂Se₃ by over half.", "Our tests had no ²H, and no ¹⁴N in a molecule. Where water or a CH₃, NH₃ or NH₄ group turns, a measured coupling is an average, and can be far smaller."], "caution": "Some of these results are doubtful; see the notes after them.", "structure": {"cell": {"a": 5.992, "b": 6.109, "c": 5.991}, "sites": [["N", "1a", 0, 0, 0], ["H", "2e", 0.1405, 0, 0.1002], ["H", "2g", 0, 0.1374, 0.9024], ["In", "1d", 0.5, 0.5, 0.4017], ["I", "1b", 0, 0.5, 0.4057], ["I", "1c", 0.5, 0, 0.3805], ["I", "1d", 0.5, 0.5, 0.899]], "relaxed_in": "r²SCAN+rVV10", "starting_structure": "a calculated one from the Alexandria database"}, "values": {"sites": {"N": {"Vzz_1e21_V_per_m2": -0.59, "asymmetry": 0.93, "isotope": "14N", "quadrupole_coupling_size_MHz": 0.291, "highest_NQR_line_MHz": 0.286}, "H1": {"Vzz_1e21_V_per_m2": 2.85, "asymmetry": 0.01, "isotope": "2H", "quadrupole_coupling_size_MHz": 0.197, "highest_NQR_line_MHz": 0.148}, "H2": {"Vzz_1e21_V_per_m2": 3.23, "asymmetry": 0.01, "isotope": "2H", "quadrupole_coupling_size_MHz": 0.223, "highest_NQR_line_MHz": 0.168}, "In": {"Vzz_1e21_V_per_m2": 2.45, "asymmetry": 0.15, "isotope": "115In", "quadrupole_coupling_size_MHz": 45.8, "highest_NQR_line_MHz": 7.62}, "I1": {"Vzz_1e21_V_per_m2": 48.6, "asymmetry": 0.04, "Vzz_axis": "along a (towards a neighbouring In)", "isotope": "127I", "quadrupole_coupling_size_MHz": 809, "highest_NQR_line_MHz": 243}, "I2": {"Vzz_1e21_V_per_m2": 36.4, "asymmetry": 0.15, "Vzz_axis": "along b (towards a neighbouring In)", "isotope": "127I", "quadrupole_coupling_size_MHz": 606, "highest_NQR_line_MHz": 181}, "I3": {"Vzz_1e21_V_per_m2": 50.7, "asymmetry": 0.01, "Vzz_axis": "along c (towards a neighbouring In)", "isotope": "127I", "quadrupole_coupling_size_MHz": 844, "highest_NQR_line_MHz": 253}}}, "ground_state": {"method": "r²SCAN+rVV10", "program": "dft", "energy_above_hull_meV_per_atom": 44, "magnetic_order": "none"}, "notes_on_the_results": {"notes": ["By Löwdin's projections, I1's p orbital along the axis of Vzz holds 1.51 electrons, and the two across it 1.93 each on average; I2's p orbital along the axis of Vzz holds 1.57 electrons, and the two across it 1.90 each on average; I3's p orbital along the axis of Vzz holds 1.50 electrons, and the two across it 1.93 each on average. These counts move charge from anions to cations, so they compare only between sites with like neighbours, and to about 0.03 electron. In our tests such counts followed large changes of a gradient, but not always those of about 10%.", "At N, H1, H2 and In, a coarser mesh of k-points may change the gradient by up to a quarter, or by 0.04 × 10²¹ V/m² where it is small.", "Where the asymmetry is near 1, Vzz's sign and axis say little.", "The remaining notes are on the crystal's structure and ground state.", "The crystal's relaxation began in space group P1 with 9 atoms in the primitive cell, and ended within 0.03 Å of the higher symmetry of space group Pmm2.", "The crystal's strongest bonds, judged by their lengths, formed layers before its relaxation, and now form a three-dimensional network.", "In our runs, under 1% of the halogen-rich crystals that began from a measured structure were metals without moments. So the real crystal may distort, split its valences or take moments, and have a gap, though HSE06 seldom opened one in such a metal's own structure."]}, "run_times": {"this_property": ["r²SCAN+rVV10 single point with electric field gradients, 2 runs (9 atoms): 45 s (864 k-points) and 61 s (1,764 k-points) on 16 vCPUs (Intel Xeon).", "r²SCAN+rVV10 single point (9 atoms, 384 k-points): 32 s on 16 vCPUs (Intel Xeon).", "Together these used 37 vCPU-minutes."]}}